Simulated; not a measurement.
{"formula": "CaLa2Sn5", "space_group": "Cmcm", "property": "Mössbauer parameters", "of": {"nucleus": "119Sn"}, "method": {"name": "r²SCAN", "program": "dft", "known_error": "In our tests its isomer shifts missed 27 measured ones by 0.12 mm/s on average, and its splittings were typically a quarter off, and too large for tin(II)."}, "notes": ["The parameters are for atoms at rest. Velocities are for the γ ray of 23.87 keV. The splitting has the sign of eQVzz, for the excited level's tabulated quadrupole moment Q of −132 mb (Stone, IAEA, INDC(NDS)-0833, 2021). A site's number counts its element's sites in the structure's order.", "The isomer shift is against CaSnO₃ or SnO₂, from the density at the nucleus by a straight line that is fitted to the measured shifts of 27 sites. How well it ranks similar crystals hasn't been tested.", "Spin–orbit coupling is left out, which can move the gradients at and beside Sn. In our tests it moved some heavy elements' by next to nothing, and Bi's in Bi₂Se₃ by over half.", "Where the asymmetry is near 1, the signs and Vzz's axis say little."], "values": {"sites": {"Sn1": {"isomer_shift_mm_per_s": 2.24, "quadrupole_splitting_mm_per_s": 1.32, "Vzz_1e21_V_per_m2": -14.5, "asymmetry": 0.8, "Vzz_axis": "along c"}, "Sn2": {"isomer_shift_mm_per_s": 2.16, "quadrupole_splitting_mm_per_s": -1.13, "Vzz_1e21_V_per_m2": 13.2, "asymmetry": 0.43, "Vzz_axis": "towards a neighbouring Sn"}, "Sn3": {"isomer_shift_mm_per_s": 2.14, "quadrupole_splitting_mm_per_s": 0.81, "Vzz_1e21_V_per_m2": 8.48, "asymmetry": 0.99}}, "mean_isomer_shift_mm_per_s": 2.17}, "structure": {"cell": {"a": 10.365, "b": 8.498, "c": 10.437}, "sites": [["Ca", "4c", 0, 0.1348, 0.25], ["La", "8e", 0.2962, 0, 0], ["Sn", "4c", 0, 0.5283, 0.25], ["Sn", "8f", 0, 0.1852, 0.5453], ["Sn", "8g", 0.2071, 0.7836, 0.25]], "relaxed_in": "r²SCAN", "starting_structure": "a guess, made by putting other elements into another crystal's structure, and relaxing or resizing it with learned potentials"}, "ground_state": {"method": "r²SCAN", "program": "dft", "energy_above_hull_meV_per_atom": 5, "magnetic_order": "none"}, "notes_on_the_results": {"notes": ["At Sn3 the asymmetry is so near 1 that the quadrupole splitting and Vzz have no sign.", "By Löwdin's projections, Sn1's valence shell holds 1.46 s and 2.67 p electrons, of which the p orbital along the axis of Vzz holds 0.99 electrons, and the two across it 0.84 each on average; Sn2's valence shell holds 1.43 s and 2.74 p electrons, of which the p orbital along the axis of Vzz holds 0.80 electrons, and the two across it 0.97 each on average; Sn3's valence shell holds 1.44 s and 2.79 p electrons, of which the p orbital along the axis of Vzz holds 1.04 electrons, and the two across it 0.88 each on average. These counts move charge from anions to cations, so they compare only between sites with like neighbours, and to about 0.03 electron. In our tests an imbalance of under 0.2 electron followed the gradient poorly. In a few test crystals an s electron was worth about +3.6 mm/s of shift, and a p electron −0.4."]}, "run_times": {"this_property": ["r²SCAN single point with electric field gradients, 2 runs (16 atoms): 18 s (192 k-points) and 25 s (384 k-points) on 16 vCPUs (AMD EPYC).", "r²SCAN single point (16 atoms, 192 k-points): 23 s on 16 vCPUs (AMD EPYC).", "Together these used 18 vCPU-minutes."]}}